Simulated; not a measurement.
{"material": "amorphous Sn₆₂Ge₁₆In₁₁Zn₁₁ oxide", "nominal_atomic_percent": {"Ge": 5.64, "In": 3.88, "O": 64.73, "Sn": 21.87, "Zn": 3.88}, "how_its_cells_were_made": "The learned potential PET-MAD-S 1.6 cooled 6 melts of about 101 atoms (starting temperature 3000 to 3400 K) at 66 to 75 K/ps, with its pressure corrected to DFT's, to 45% of their starting temperature, and then to 300 K in a few ps. VASP, in r²SCAN+rVV10 without spin, then relaxed each glass's atoms and volume at 0 K. Springs kept the hot anions from pairing. So fast a quench leaves more disorder than a real glass has, and the composition may really crystallise or unmix.", "cell": "Number 6 of 6. One cell's values scatter about the glass's.", "atoms_in_the_cell": {"Ge": 6, "In": 4, "O": 65, "Sn": 22, "Zn": 3}, "structure": {"method": "A learned potential's quench, last relaxed in r²SCAN+rVV10 by our DFT code.", "cubic_cell_side_angstrom": 11.01, "positions_angstrom": {"Ge": [[1.16, 4.37, 9.74], [4.12, 9.48, 3.76], [0.66, 7.03, 8.74], [3.29, 5.22, 1.13], [2.38, 10.58, 6.47], [1.36, 10.34, 9.49]], "In": [[6.35, 1.91, 6.8], [6.92, 0.64, 10.54], [3.06, 8.45, 0.43], [1.51, 2.68, 7.18]], "O": [[7.34, 6.91, 5.45], [1.78, 4.58, 0.5], [10.96, 0.48, 4.07], [10.91, 5.94, 10.04], [6.14, 3.99, 7.41], [9.24, 10.18, 1.77], [8.25, 2.47, 6.19], [5.15, 5.32, 5.01], [4.02, 4.41, 2.45], [4.06, 8.3, 9.63], [10.65, 1.81, 7.88], [7.16, 8.14, 2.83], [5.58, 2.69, 4.78], [4.19, 6.05, 7.18], [1.1, 5.72, 3.64], [8.63, 1.81, 0.44], [7.73, 0.7, 3.78], [4.39, 5.44, 10.81], [2.61, 3.52, 8.95], [2.15, 6.13, 9.17], [3.83, 9.55, 2.03], [9.31, 10.77, 5.9], [9.48, 5.5, 4.79], [8.65, 7.61, 10.62], [3.24, 2.11, 0.28], [9.27, 2.89, 3.37], [2.01, 0.3, 8.2], [2.53, 3.89, 5.83], [0.62, 9.06, 3.28], [0.37, 4.34, 8.08], [3.85, 9.77, 6.91], [3.79, 1.34, 2.94], [5.64, 10.35, 4.01], [9.81, 7.08, 2.15], [1.2, 2.92, 3.03], [6.3, 0.14, 1.51], [2.06, 1.2, 5.81], [2.75, 10.31, 4.51], [7.95, 4.72, 0.05], [8.68, 8.38, 7.73], [8.51, 0.28, 9.25], [0.92, 8.69, 9.15], [1.02, 9.49, 6.43], [10.73, 3.1, 5.55], [5.89, 8.15, 7.59], [6.44, 2.87, 2.21], [6.3, 6.17, 9.24], [2.59, 10.3, 10.71], [6.0, 2.79, 9.99], [6.54, 9.48, 9.84], [4.29, 2.17, 7.47], [0.07, 6.91, 7.14], [2.78, 6.83, 1.7], [7.41, 5.22, 2.77], [9.55, 8.1, 4.87], [8.59, 3.05, 8.92], [0.87, 8.39, 0.82], [0.02, 11.01, 10.48], [4.89, 0.4, 9.72], [1.45, 0.55, 1.86], [8.63, 5.32, 7.68], [10.05, 4.53, 1.66], [6.48, 10.96, 7.29], [4.31, 7.91, 4.48], [0.26, 2.94, 10.5]], "Sn": [[0.84, 7.23, 2.5], [5.75, 1.26, 3.28], [5.12, 9.89, 8.42], [7.51, 10.02, 2.66], [10.82, 4.22, 3.77], [9.33, 1.49, 4.82], [0.12, 10.16, 1.46], [7.4, 7.87, 9.15], [4.21, 6.43, 9.1], [5.42, 7.16, 5.91], [7.09, 4.31, 9.21], [9.64, 3.57, 7.27], [9.45, 6.05, 0.42], [4.32, 4.08, 6.44], [10.74, 9.67, 5.0], [9.19, 6.84, 6.48], [4.09, 2.24, 9.53], [8.38, 6.81, 3.63], [8.34, 3.39, 1.63], [1.93, 1.19, 3.78], [9.87, 1.64, 9.77], [5.73, 4.35, 3.4]], "Zn": [[1.45, 2.6, 1.07], [8.37, 10.4, 7.53], [3.46, 0.4, 1.15]]}}, "density": {"method": "The volume that VASP's r²SCAN+rVV10 gave after the learned potential's quench.", "known_error": "It was 4% from the measured density (root mean square) in 45 oxide glasses and dense films.", "g_per_cm3": 5.9}, "thermal_conductivity": {"method": "Calculated by the harmonic theory of Allen and Feldman, in r²SCAN+rVV10 without spin, by our plane-wave PAW DFT code. That relaxed the cell's atoms again at its volume, to 0.003 eV/Å, and found its force constants by perturbation theory, at 500 eV and Γ. They were interpolated to 4×4×4 wavevectors, with the long-ranged forces of the Born charges. A mode's diffusivity sums its couplings to the others by the heat flux, and we gave that sum's delta function a Gaussian's standard deviation of 1.1 meV, which is four spacings of the lower half of the modes. The modes have Bose–Einstein statistics, and the structure is frozen at every temperature. Anharmonicity, the long free paths of sound waves, any electrons' heat and a film's interfaces are left out.", "known_error": "It usually reads low, and it failed its check on films. For about 55 bulk oxide glasses at room temperature, it gave a median 0.8 of the measured value, and 0.65 to 1.1 for eight in ten. About a quarter of those were measured as diffusivities, which we multiplied by our own heat capacities. For 19 oxide and nitride films the median was 0.8 too, but that range was 0.5 to 1.6, and it predicted the changes between one laboratory's films no better than assuming none. In–Zn and In–Ga–Zn oxides read 0.45 to 0.75, and no oxide of Hf or Zr could be checked. Other temperatures are nearly unchecked, and the cold values can be much lower still, as Si₃N₄'s was at 100 K.", "at_300_k_w_per_m_k": 0.693, "along_x_y_and_z_at_300_k_w_per_m_k": [0.672, 0.7, 0.706], "by_temperature_w_per_m_k": {"100 K": 0.395, "150 K": 0.516, "200 K": 0.597, "250 K": 0.653, "300 K": 0.693, "400 K": 0.741, "500 K": 0.769, "600 K": 0.785}}, "dielectric_response": {"method": "Perturbation theory in r²SCAN+rVV10 by our DFT code, on a shifted 2×2×2 mesh, with the ions' part from the harmonic modes at Γ. One soft mode can dominate that part in a cell.", "known_error": "These weren't themselves checked against measurements. In 356 oxide cells both constants were a median 2% above those of a method in VASP, whose static constant erred by about 25% against measured oxides. That one was 1.6 to 1.8 times too high for five of nine films with much La or Zr, and only 0.4 to 0.6 of the four highest measured constants, those of Nb₂O₅, SrTa₂O₆, LaLuO₃ and a bismuth borate.", "electronic_dielectric_constant": 3.93, "static_dielectric_constant": 12.0, "mean_born_charges_e": {"Ge": 3.69, "In": 3.29, "O": -2.0, "Sn": 4.0, "Zn": 2.27}}, "run_times": ["r²SCAN+rVV10 relaxation, perturbation theory with a field and Allen–Feldman sums in our DFT code (100 atoms): 748 s on 16 vCPUs (AMD EPYC)."]}